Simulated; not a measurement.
{"formula": "BiNbO4", "space_group": "P-1", "property": "point defect", "of": {"defect": "F on O's site", "site": ["O", "2i", 0.4599, 0.1701, 0.8612]}, "method": {"name": "r²SCAN supercell at one k-point, searched from several starting structures in PBEsol, relaxed in VASP, given its energies by single points in our DFT code, corrected for its size, and set against HSE06's band edges", "program": "VASP 6.6.1 for the supercells' structures, with our DFT code for their energies, our DFT code for the band edges and the permittivity, and pydefect 0.10.1 for the correction", "known_error": "Twenty donors' levels were 0.15 eV from measured ones on average, but the seven deeper than 0.1 eV were 0.4 off and the worst 1.4; formation energies were 0.5 eV off for Schottky and Frenkel pairs, nearly all in halides, and a like calculation of neutral oxygen vacancies was 0.8 eV off. All those tests but the oxygen vacancies' had VASP's energies for the supercells, and not our DFT code's. The cells weren't relaxed again in our DFT code, which would usually change the energies only slightly. A capture's relaxation and emission peak are more sensitive to that."}, "notes": ["Only the nearest neighbours are listed, so longer bonds may be left out. In such a compound of Bi and Nb, HSE06's gap may be too wide as well as too narrow, and the levels' depths err with it. The edges' error also passes into the formation energies of charged states, and of those with a shallow or localised carrier.", "The remaining notes are on the crystal's structure and ground state.", "A real form can lie above another if it is made at high pressure or temperature. DFT can also misrank two forms, as r²SCAN puts rutile above anatase, and hcp Co above bcc.", "With spin–orbit coupling a gap in r²SCAN is usually too narrow, so it needn't be nearer the real one than the gap without."], "caution": "Some of these results are doubtful; see the notes after them.", "structure": {"cell": {"a": 5.543, "b": 7.651, "c": 7.973, "alpha": 77.79, "beta": 89.74, "gamma": 92.86}, "sites": [["Bi", "2i", 0.2169, 0.1667, 0.1264], ["Bi", "2i", 0.2651, 0.1219, 0.6282], ["Nb", "2i", 0.255, 0.6747, 0.1779], ["Nb", "2i", 0.2768, 0.6554, 0.6783], ["O", "2i", 0.0386, 0.8442, 0.6472], ["O", "2i", 0.0626, 0.4534, 0.7177], ["O", "2i", 0.0586, 0.894, 0.1765], ["O", "2i", 0.2011, 0.6704, 0.9515], ["O", "2i", 0.3434, 0.6808, 0.4472], ["O", "2i", 0.4209, 0.448, 0.2286], ["O", "2i", 0.4599, 0.1701, 0.8612], ["O", "2i", 0.4943, 0.104, 0.3219]], "relaxed_in": "r²SCAN", "starting_structure": "a measured one from the Crystallography Open Database"}, "values": {"host_band_gap_eV": 3.84, "stable_charges": [1, 0], "further_charges_may_be_stable": true, "transition_levels": [{"charges": "+1/0", "above_valence_band_eV": 3.42, "below_conduction_band_eV": 0.43, "kind": "electron localised at the defect"}], "formation_energy_with_fermi_level_at_valence_band_top_eV": {"+1": -2.37, "0": 1.05}, "formation_energy_with_fermi_level_in_mid_gap_eV": -0.45, "growth_for_these_energies": {"favours_the_defect": "most", "chemical_potentials_from_elements_at_0_K_eV": {"F": -3.49, "O": -2.44}, "in_equilibrium_with": ["elemental Bi", "solid Bi₇O₅F₁₁ from the Materials Project", "solid NbO₂F from our own calculations"]}, "unpaired_electrons": {"+1": 0, "0": 1}, "capture_of_a_carrier": {"charge_before": 0, "captures": "hole", "zero_phonon_line_eV": 3.42, "relaxation_energy_eV": 0.65, "mean_phonon_energy_meV": 82, "huang_rhys_factor": 7.9, "classical_barrier_to_nonradiative_capture_eV": 2.95, "emission_peak_if_radiative_eV": 2.77, "emission_width_at_300_K_eV": 0.57}}, "ground_state": {"method": "r²SCAN", "program": "our DFT code", "energy_above_hull_meV_per_atom": 8, "magnetic_order": "none"}, "notes_on_the_results": {"notes": ["Charges from +1 to −1 were calculated, in a supercell of 72 atoms whose images lie 9.7 Å apart. There, at one mean-value k-point, away from Γ, VASP relaxed twelve defect structures with PBEsol, and then, with r²SCAN, the best at each charge that the defect held. A relaxation stops, often at its first step in the second functional, once it is predicted to gain under 4 meV more in the first or 8 meV in the second, and that gain is counted. One that runs out of steps may have up to 50 meV left. The size correction (after Kumagai and Oba) uses a static permittivity of 23 to 68 by axis. Of three sites it is on the one that is lowest at a charge of +1, by 0.11 and 0.31 eV in PBEsol. Its other charges were started only there, and on another site its levels may differ. Of the eight sites that O has, only three were calculated.", "Aligned by the mean electrostatic potential, HSE06's valence-band top lies 0.48 eV below r²SCAN's, and its conduction-band bottom 0.33 eV above r²SCAN's, whose gap is 3.03 eV with the supercell's settings. These values leave out spin–orbit coupling, which narrows the ground state's gap by 0.11 eV. Unless it is said below, a deep level stays put while those edges move, so its depth changes by that edge's shift.", "The formation energies and levels are from single points in our DFT code with r²SCAN, at the same k-point, on the structures that VASP relaxed: the perfect cell's and the defect's at a charge of +1, and also as the trapped electron distorts it. The elements' energies are our DFT code's too, as the chemical potentials are. The structures, the spins, the orbitals that decide which states count and the relaxation that follows a capture are VASP's. So are r²SCAN's own gap and band edges above, and the energy by which the perfect crystal traps a carrier, which therefore compares only roughly with the energies here.", "At the level (+1/0) the electron is localised on a single Nb (one with 1 F and 5 O neighbours). Its energy is taken from the orbital that it fills, in the distorted cell with that orbital empty, since r²SCAN would spread it out, and moves with the conduction-band bottom from r²SCAN to HSE06. It isn't known whether the defect can turn negative, since no starting structure put a second electron into the first one's distortion.", "At a charge of +1, it has 1 Nb at 2.11 Å and 2 Bi at 2.47 to 2.55 Å, where O had 1 Nb at 1.91 Å and 2 Bi at 2.24 to 2.50 Å. At a charge of 0 the defect has the localised electron. 67% of its orbital is on one Nb, with 12% on another Nb nearby. The first Nb's 5 bonds to O, of 1.88 to 2.17 Å, lengthen by between 0.00 and 0.10 Å, and its bond to F, of 2.11 Å, lengthens by 0.03 Å.", "At a charge of 0 the defect can capture a hole from the valence-band top, which frees 3.42 eV. The atoms then move, by 2.0 amu^½ Å in mass-weighted distance, and give 0.65 eV to phonons, so the emission peaks at 2.77 eV. Of that relaxation, 0.23 eV is the correction for the cell's size, mostly for the ions' polarisation beyond it. The motion and its forces are only those within the cell. By the forces that set off that motion, the phonons' mean energy is 82 meV, and so the Huang–Rhys factor is 7.9. That makes the band 0.54 eV wide at half its height in the cold, and 0.57 eV at 300 K. The two states' parabolas cross 3.0 eV up, which is the classical barrier to capture without light. Any error in HSE06's gap passes into these energies. Stiff modes rule the phonons' mean energy, so the Huang–Rhys factor is a lower bound. The hole is taken from its band's edge, though by this method it first traps itself in this crystal, by perhaps 0.29 eV, which would lower the zero-phonon line by as much. In our tests in GaN, this method's emission peaks were 0.15 to 0.9 eV too low.", "At a charge of −1 the extra electrons spread widely from each of the search's usual starting structures that settled in PBEsol, whose conduction band lies too low. So four distorted starting structures were relaxed again at a k-point where that band lies 0.11 eV higher. None gave a settled structure with those electrons localised in the gap. A DX centre isn't ruled out.", "By this method an electron also traps itself in the perfect crystal, by perhaps 0.24 eV, so no more than the rest of its depth binds it to the defect.", "F₂ and O₂ are taken as no richer than at 1000 K and 1 bar, and all else is at 0 K. With the Fermi level less than 2.37 eV above the valence-band top its energy is below zero, so it would form until it had pushed the Fermi level back.", "The remaining notes are on the crystal's structure and ground state.", "The crystal lies 8 meV per atom above another structure of this formula, a measured one (COD 1532718) in space group Pnna.", "Without spin–orbit coupling, a wide gap in r²SCAN of an oxide of Bi is typically within about 10% of the measured edge of absorption."]}, "run_times": {"this_property": ["Our DFT code, r²SCAN single point, 4 runs: from 16 s (24 atoms, 30 k-points) to 31 s (72 atoms, 1 k-point) on 4 vCPUs, summing to 94 s.", "Our DFT code, HSE06 single point with band energies (24 atoms, 18 k-points, bands at 1 k-point): 85 s on 16 vCPUs (AMD EPYC).", "Our DFT code, r²SCAN single point with band energies (24 atoms, 64 k-points, bands at 4 k-points): 11 s on 16 vCPUs (AMD EPYC).", "Our DFT code, r²SCAN single point with band energies (24 atoms, 64 k-points, bands at 13 k-points): 70 s on 4 vCPUs (Intel Xeon).", "Our DFT code, r²SCAN DFPT Γ-point phonons, permittivity and Born charges with their ground state (24 atoms, 30 k-points, further k-points of its own for the field's response): 92 s on 16 vCPUs (AMD EPYC).", "pydefect, finite-size charge corrections, 15 runs: 2 to 3 s each on 4 vCPUs, summing to 38 s.", "Its runs, timed or not, include those on the perfect crystal, and any on an element, but not those behind its hull of competing phases."]}}